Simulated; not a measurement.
{"formula": "LiErO2", "space_group": "I4_1/amd", "property": "surface energy and band edges", "of": {"face": "(1 0 3)", "termination": "Li, with O at 0.22 Å and O at 1.12 Å beneath it as cut"}, "method": {"name": "r²SCAN on a slab, with HSE06 for the band edges that are marked so", "program": "our DFT code", "known_error": "In our tests on ten faces, ionisation energies were on average 0.4 eV off in HSE06 and 0.8 in r²SCAN, and up to 1.1 and 1.7 too low (MgO), and seven faces' affinities 0.3 and 0.4 eV off on average, and up to 0.9 and 1.2; the surface energy is untested."}, "notes": ["The band edges are the crystal's own, and leave out the face's states in the gap.", "The cut isn't flat, but goes round some atoms.", "The cut breaks 11.0 Er–O (2.21 to 2.27 Å) and 5.5 Li–O (2.21 Å) bonds per nm², besides 11.0 Li–O (2.83 Å) contacts, for the two new faces together.", "The band edges leave out the 4f levels of Er, which may really lie in the gap and set the ionisation energy or the affinity.", "The slab is bare and stoichiometric. A learned potential (PET-OMat) chose its cut and starting positions, from which r²SCAN relaxed it, with its middle held. A reconstruction may have been missed.", "The remaining notes are on the crystal's structure and ground state.", "A real form can lie above another if it is made at high pressure or temperature. DFT can also misrank two forms, as r²SCAN puts rutile above anatase, and hcp Co above bcc.", "Er is calculated as trivalent, with its 4f electrons held in the core, so their moment and levels are left out. Its PAW file is pslibrary's, regenerated with an added f projector that was set by agreement with VASP.", "The gap in r²SCAN is usually too narrow, but the 4f levels that are left out, above all Pr's and Tb's, can really lie inside a wide gap, and make the real one narrower still."], "caution": "Some of these results are doubtful; see the notes after them.", "structure": {"origin_choice": 2, "cell": {"a": 4.384, "c": 10.214}, "sites": [["Li", "4a", 0, 0.75, 0.125], ["Er", "4b", 0, 0.25, 0.375], ["O", "8e", 0, 0.25, 0.1525]], "relaxed_in": "r²SCAN", "starting_structure": "a measured one from the Crystallography Open Database", "slab": {"atoms": 48, "thickness_A": 16.1, "surface_cell": {"a": 4.38, "b": 8.61, "gamma": 104.7}}}, "values": {"surface_energy_J_per_m2": 1.1, "ionisation_energy_eV": 5.55, "electron_affinity_eV": 0.52, "ionisation_energy_hse06_eV": 6.26, "electron_affinity_hse06_eV": 0.3, "gap_at_face_eV": 3.62, "filled_surface_states_above_valence_top_eV": 0.26, "empty_surface_states_below_conduction_bottom_eV": 1.16, "tensile_surface_stress_averaged_over_directions_N_per_m": 0.4, "outer_atoms_move_out_from_slab_middle_A": {"Li": -0.49}}, "ground_state": {"method": "r²SCAN", "program": "our DFT code", "energy_above_hull_meV_per_atom": 18, "magnetic_order_without_4f_moments": "none"}, "notes_on_the_results": {"notes": ["Relaxing forms new Li–O bonds of 2.13 Å in place of severed ones.", "The surface stress isn't converged with thickness: a thinner slab gives 0.2 N/m.", "Another cut of this face gives 1.17 J/m².", "The remaining notes are on the crystal's structure and ground state.", "The crystal lies 18 meV per atom above another structure of this formula, one built by analogy with a form of LiDyO₂, in space group Pnma."]}, "run_times": {"this_property": ["The learned potential PET-OMat, first guess at the structure, which DFT may not use (8 atoms): 7 s on 4 vCPUs (Intel Xeon).", "The learned potential PET-OMat, screening and relaxations of candidate slabs, 3 runs (at most 128 atoms): from 65 s (1 face) to 3.6 min (12 faces) on 16 vCPUs, summing to 5.8 min.", "Our DFT code, r²SCAN relaxation in a fixed cell, 8 runs (cell with vacuum): from 8 s (24 atoms, 16 k-points, 5 steps) to 59 s (48 atoms, 8 k-points, 7 steps) on 16 vCPUs, summing to 2.8 min.", "Our DFT code, r²SCAN single point, 12 runs: from 6 s (8 atoms, 135 k-points) to 36 s (32 atoms, 15 k-points, cell with vacuum) on 4 vCPUs (Intel Xeon), summing to 3.9 min.", "Our DFT code, r²SCAN single point, 3 runs (cell with vacuum): from 11 s (48 atoms, 15 k-points) to 16 s (40 atoms, 25 k-points) on 16 vCPUs, summing to 40 s.", "Our DFT code, r²SCAN single point with band energies, 4 runs (cell with vacuum): from 10 s (32 atoms, 25 k-points, bands at 39 k-points) to 57 s (48 atoms, 15 k-points, bands at 32 k-points) on 16 vCPUs, summing to 2.0 min.", "Our DFT code, r²SCAN single point with band energies (8 atoms, 75 k-points, bands at 1 k-point): 4 s on 4 vCPUs (Intel Xeon).", "Our DFT code, HSE06 single point with band energies (8 atoms, 75 k-points, bands at 3 k-points): 32 s on 16 vCPUs (Intel Xeon).", "Our DFT code, HSE06 single point, 4 runs (9 k-points, cell with vacuum): from 31 s (24 atoms) to 3.6 min (32 atoms) on 16 vCPUs, summing to 8.8 min.", "Together these used 5.8 vCPU-hours.", "These runs were for 4 cuts of its faces together."]}}